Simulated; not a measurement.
{"film": "amorphous GeSe", "guest": "Nb", "method": "Plane-wave PAW DFT in our DFT code, at Γ, in fixed periodic cells with one added atom of the guest. Many starts were proposed by a learned potential, and r²SCAN found every structure here, with a cutoff of 330 eV, coarse grids and a held total spin. Energies are single points at those structures, with a free spin and the program's search for lower electronic states, in r²SCAN, r²SCAN+rVV10 and PBEsol at 570 eV, and in HSE06 and DD-PBE0 at 510 eV. (The cutoffs are smooth, and the program's warnings quote their upper ends, 10% higher.) Another method may prefer another site, spin or path than r²SCAN's. DD-PBE0 is PBE0 with 1/ε∞ of exact exchange, here 0.11. A full shell with a wide gap was tested for a magnetic state only in r²SCAN. There is no spin–orbit coupling, and no thermal or zero-point term. A cell's highest filled and lowest empty Kohn–Sham levels are given where they lie at the guest, shifted for its images, which can put them outside the gap.", "cells": "The film is modelled by 6 periodic cells, with no surface, which were chosen from 10 for a low energy and a wide gap. First a learned NEP potential quenched them from the melt at a median rate of about 0.5 K/ps under 0.3 GPa, and the learned PET-MAD-S 1.6 annealed those. r²SCAN, in an earlier build of our DFT code, then aged each by keeping whichever of over 100 local disturbances lowered it, and r²SCAN+rVV10 relaxed it to zero stress. This record uses 2 of them.", "check_against_measurements": "We found no measured energy of solution or charge level to check these against. In As₂Se₃, cells with Cu, Ag or Au are stablest at −1 at mid-gap, while tracers of all three drift as about +1 in the real glass. In HSE06, +1 lies under 0.1 eV higher (4% of the gap or less). The guest's Bader charge is nearly the same at both, so the glass holds the two further electrons. Ten ions' bonds in silica, two silicate glasses and As₂Se₃ were a mean of 3.7% from those in X-ray absorption, and mostly too long, which missed our mark of 3%. The measured ions have compensating charges nearby, which these lack, and six are in a glass of another composition.", "known_errors": "Cells scatter by a median 0.14 eV, and in 10 trials another seed's first search moved the stablest energy by a mean of 0.15 eV (each about 6% of a typical one), and at worst by 0.65 eV. In cells four times as large, 9 energies at charge +1 moved by a mean of 0.02 eV (about 1%), 16 at +2 by 0.10 eV (2%), and 10 at higher charges by 0.25 eV (5%), and at worst by 0.53 eV. About a tenth of charged sites have a potential that is centred away from the guest, and can be further off. VASP's r²SCAN, at the same structures, differed from 21 energies of solution by a mean of 0.04 eV (1.5%). A search twice as hard found a site over 0.1 eV lower for 16 of 81 charges, and ended that much higher for 3. Real films have rarer and deeper sites, and other defects, than a few small cells do, and their density may differ.", "film_alone": {"atoms_in_a_cell": {"Ge": 52, "Se": 52}, "density_g_per_cm3": 4.72, "r²SCAN_permittivity_at_Γ_as_a_median_of_three_cells": {"static": 15.19, "optical": 8.98}, "gap_at_Γ_eV": {"r²SCAN": 0.98, "r²SCAN+rVV10": 0.97, "PBEsol": 0.78, "HSE06": 1.33, "DD-PBE0": 1.3}}, "definitions": "An energy of solution is that of moving one atom from its own crystal (bcc Nb, relaxed in each semilocal method on a dense mesh), or from the vacuum, to the lowest site found in a cell. Any electrons go to or from the middle of that method's gap. A real contact sets another Fermi level, and each eV higher adds the charge × 1 eV, so a negative energy needn't mean that the metal dissolves. A charge is the whole cell's, and needn't be the guest's oxidation state. Its images are corrected by Kumagai and Oba's scheme. Charges from 0 to +5 were tried. A learned potential relaxed over 100 starts in a cell, in its voids and its bonds, and at each charge r²SCAN relaxed the lowest few and some others. The guest replaces no atom, so a slow reaction with the film could end lower. A charge has values only if r²SCAN leaves no loose electron, hole or spin in the film in at least half of the cells, though the film's own bonds may take up or give a pair of electrons. A level under 0 or over the gap lies in a band. Two of the film's atoms count as bonded up to 0.33 Å over their covalent radii's sum, unless both are Si, Ge, B or P and they share two or more N, O or C neighbours. A bond is listed as broken or made only if their distance also changes by over 0.5 Å, and a metal's contacts with metals, Si or Ge aren't listed.", "stablest_charge_at_mid-gap": {"r²SCAN": "0", "r²SCAN+rVV10": "0", "PBEsol": "+1", "HSE06": "0", "DD-PBE0": "+1"}, "its_mean_energy_of_solution_eV": {"from_its_crystal": {"r²SCAN": -0.91, "r²SCAN+rVV10": -1.0, "PBEsol": -0.94}, "from_the_free_atom": {"r²SCAN": -7.33, "r²SCAN+rVV10": -7.76, "PBEsol": -8.65, "HSE06": -7.09, "DD-PBE0": -7.43}}, "references'_moments_μB": {"the_free_atom": 5.0}, "mean_charge_levels_over_the_valence_edge_eV": {"r²SCAN": {"+5/+4": -0.27, "+4/+3": -0.19, "+3/+1": -0.02, "+1/0": 0.45}, "r²SCAN+rVV10": {"+5/+4": -0.29, "+4/+3": -0.2, "+3/+1": -0.03, "+1/0": 0.44}, "PBEsol": {"+5/+4": -0.5, "+4/+1": -0.01, "+1/0": 0.53}, "HSE06": {"+5/+4": -0.21, "+4/+1": 0.15, "+1/0": 0.55}, "DD-PBE0": {"+5/+4": -0.19, "+4/+3": 0.08, "+3/+1": 0.17, "+1/0": 0.67}}, "methods_agree_on": {"the_stablest_charge": false, "the_sign_from_its_crystal": true, "the_sign_from_the_free_atom": true}, "by_charge": {"0": {"mean_from_its_crystal_eV": {"r²SCAN": -0.91, "r²SCAN+rVV10": -1.0, "PBEsol": -0.8}, "mean_from_the_free_atom_eV": {"r²SCAN": -7.33, "r²SCAN+rVV10": -7.76, "PBEsol": -8.5, "HSE06": -7.09, "DD-PBE0": -7.41}, "r²SCAN_lowest_sites": {"cell 1": {"from_its_crystal_eV": -1.08, "film's_bonds_changed": {"broken": {"Ge–Se": 12, "Ge–Ge": 2}, "made": {"Ge–Se": 11, "Ge–Ge": 2}}, "neighbours_Å": "Se 2.40, Se 2.59, Se 2.61, Se 2.68, Se 2.74, Se 2.90", "guest's_Bader_charge_e": 1.63, "cell's_moment_μB": 1.0, "guest's_Hirshfeld_moment_μB": 0.8, "highest_filled_level": {"over_the_film's_valence_edge_eV": 0.34, "share_on_the_guest": 0.46}, "atoms_within_3.6_Å_of_the_guest_xyz": "Se 0.85 -0.83 -2.09; Se -2.33 -1.13 -0.04; Se -0.90 2.29 -0.86; Se 0.87 -2.06 1.48; Se 2.16 1.38 0.96; Se -1.01 0.57 2.66; Ge -0.80 1.05 -3.16"}, "cell 2": {"from_its_crystal_eV": -0.75, "film's_bonds_changed": {"broken": {"Ge–Se": 7, "Ge–Ge": 4}, "made": {"Ge–Se": 5, "Ge–Ge": 2}}, "neighbours_Å": "Ge 2.61, Ge 2.64, Ge 2.64, Se 2.65, Se 2.67, Ge 2.71, Se 2.71, Se 2.81", "guest's_Bader_charge_e": 1.26, "cell's_moment_μB": 1.0, "guest's_Hirshfeld_moment_μB": 0.71, "highest_filled_level": {"over_the_film's_valence_edge_eV": 0.44, "share_on_the_guest": 0.42}, "atoms_within_3.6_Å_of_the_guest_xyz": "Ge -0.19 -1.91 -1.77; Ge 2.36 1.00 0.63; Ge -1.98 1.01 -1.43; Se -2.00 -1.35 1.08; Se -0.94 2.50 0.22; Ge -0.12 0.27 2.70; Se 1.77 1.06 -1.77; Se 1.82 -2.13 -0.14"}}}, "+1": {"mean_from_its_crystal_eV": {"r²SCAN": -0.87, "r²SCAN+rVV10": -0.95, "PBEsol": -0.94}, "mean_from_the_free_atom_eV": {"r²SCAN": -7.29, "r²SCAN+rVV10": -7.71, "PBEsol": -8.65, "HSE06": -6.97, "DD-PBE0": -7.43}, "r²SCAN_lowest_sites": {"cell 1": {"from_its_crystal_eV": -0.96, "charge_correction_in_that_eV": 0.02, "film's_bonds_changed": {"broken": {"Ge–Se": 13, "Ge–Ge": 2}, "made": {"Ge–Se": 11, "Ge–Ge": 3}}, "neighbours_Å": "Se 2.33, Se 2.60, Se 2.61, Se 2.63, Se 2.66, Se 2.98", "guest's_Bader_charge_e": 1.74, "cell's_moment_μB": 0, "lowest_empty_level": {"over_the_film's_valence_edge_eV": 0.58, "share_on_the_guest": 0.5}, "atoms_within_3.6_Å_of_the_guest_xyz": "Se 0.75 -0.84 -2.05; Se -2.37 -1.07 0.06; Se -1.00 2.28 -0.78; Se 2.07 1.30 0.97; Se 0.75 -2.07 1.50; Se -1.07 0.57 2.73"}, "cell 2": {"from_its_crystal_eV": -0.78, "charge_correction_in_that_eV": 0.08, "film's_bonds_changed": {"broken": {"Ge–Se": 7, "Ge–Ge": 4}, "made": {"Ge–Se": 5, "Ge–Ge": 2}}, "neighbours_Å": "Se 2.60, Se 2.60, Ge 2.63, Ge 2.64, Ge 2.65, Se 2.66, Ge 2.73, Se 2.86", "guest's_Bader_charge_e": 1.36, "cell's_moment_μB": 0, "lowest_empty_level": {"over_the_film's_valence_edge_eV": 0.62, "share_on_the_guest": 0.42}, "atoms_within_3.6_Å_of_the_guest_xyz": "Se -1.89 -1.44 1.04; Se -0.95 2.41 0.21; Ge -0.16 -1.96 -1.75; Ge -1.97 0.95 -1.48; Ge 2.39 0.92 0.69; Se 1.82 0.87 -1.74; Ge -0.08 0.23 2.72; Se 1.83 -2.19 -0.13; Ge 1.03 3.22 -1.21"}}}, "+2": {"mean_from_its_crystal_eV": {"r²SCAN": -0.29, "r²SCAN+rVV10": -0.37, "PBEsol": -0.43}, "mean_from_the_free_atom_eV": {"r²SCAN": -6.71, "r²SCAN+rVV10": -7.13, "PBEsol": -8.13, "HSE06": -6.38, "DD-PBE0": -6.87}, "r²SCAN_lowest_sites": {"cell 1": {"from_its_crystal_eV": -0.32, "charge_correction_in_that_eV": 0.17, "film's_bonds_changed": {"broken": {"Ge–Se": 12, "Ge–Ge": 2}, "made": {"Ge–Se": 11, "Ge–Ge": 4}}, "neighbours_Å": "Se 2.33, Se 2.52, Se 2.64, Se 2.66, Se 2.68, Se 3.01", "guest's_Bader_charge_e": 1.73, "cell's_moment_μB": 1.0, "guest's_Hirshfeld_moment_μB": 0.01, "atoms_within_3.6_Å_of_the_guest_xyz": "Se 0.81 -0.76 -2.05; Se -2.29 -1.04 0.13; Se 0.85 -2.01 1.49; Se -0.95 2.33 -0.87; Se 2.08 1.41 0.96; Se -0.98 0.68 2.77"}, "cell 2": {"from_its_crystal_eV": -0.26, "charge_correction_in_that_eV": 0.32, "film's_bonds_changed": {"broken": {"Ge–Ge": 2, "Ge–Se": 1}, "made": {"Ge–Se": 2}}, "neighbours_Å": "Ge 2.58, Ge 2.60, Se 2.64, Ge 2.64, Ge 2.66, Se 2.69, Se 2.71, Se 2.75", "guest's_Bader_charge_e": 1.26, "cell's_moment_μB": 1.0, "guest's_Hirshfeld_moment_μB": 0.67, "highest_filled_level": {"over_the_film's_valence_edge_eV": -0.09, "share_on_the_guest": 0.35}, "atoms_within_3.6_Å_of_the_guest_xyz": "Ge 0.00 0.75 2.47; Ge -0.15 -2.03 -1.61; Se -1.91 -1.32 1.25; Ge -1.90 0.90 -1.60; Ge 2.36 0.97 0.73; Se 1.89 0.86 -1.71; Se -0.85 2.57 -0.15; Se 1.71 -2.15 0.11"}}}, "+3": {"mean_from_its_crystal_eV": {"r²SCAN": 0.16, "r²SCAN+rVV10": 0.07, "PBEsol": -0.1}, "mean_from_the_free_atom_eV": {"r²SCAN": -6.27, "r²SCAN+rVV10": -6.69, "PBEsol": -7.8, "HSE06": -5.93, "DD-PBE0": -6.46}, "r²SCAN_lowest_sites": {"cell 1": {"from_its_crystal_eV": 0.11, "charge_correction_in_that_eV": 0.46, "film's_bonds_changed": {"broken": {"Ge–Se": 12, "Ge–Ge": 3}, "made": {"Ge–Se": 10, "Ge–Ge": 4}}, "neighbours_Å": "Se 2.32, Se 2.50, Se 2.62, Se 2.67, Se 2.71, Se 3.06", "guest's_Bader_charge_e": 1.74, "cell's_moment_μB": 0, "atoms_within_3.6_Å_of_the_guest_xyz": "Se 0.81 -0.78 -2.03; Se -2.26 -1.06 0.14; Se -0.97 2.30 -0.79; Se 2.07 1.36 1.00; Se 0.86 -2.05 1.55; Se -0.98 0.61 2.84"}, "cell 2": {"from_its_crystal_eV": 0.2, "charge_correction_in_that_eV": 0.71, "film's_bonds_changed": {"broken": {"Ge–Ge": 2, "Ge–Se": 1}, "made": {"Ge–Se": 2}}, "neighbours_Å": "Ge 2.60, Ge 2.61, Se 2.62, Se 2.63, Ge 2.65, Se 2.66, Ge 2.67, Se 2.79", "guest's_Bader_charge_e": 1.35, "cell's_moment_μB": 0, "lowest_empty_level": {"over_the_film's_valence_edge_eV": 0.09, "share_on_the_guest": 0.38}, "atoms_within_3.6_Å_of_the_guest_xyz": "Ge 0.02 0.74 2.49; Ge -0.12 -2.07 -1.58; Se -1.83 -1.38 1.26; Se -0.88 2.47 -0.15; Ge -1.90 0.82 -1.65; Se 1.95 0.71 -1.67; Ge 2.39 0.90 0.77; Se 1.71 -2.19 0.17"}}}, "+4": {"mean_from_its_crystal_eV": {"r²SCAN": 0.83, "r²SCAN+rVV10": 0.76, "PBEsol": 0.26}, "mean_from_the_free_atom_eV": {"r²SCAN": -5.59, "r²SCAN+rVV10": -6.0, "PBEsol": -7.45, "HSE06": -5.44, "DD-PBE0": -5.89}, "r²SCAN_lowest_sites": {"cell 1": {"from_its_crystal_eV": 0.99, "charge_correction_in_that_eV": 0.96, "film's_bonds_changed": {"broken": {"Ge–Ge": 3, "Ge–Se": 3}, "made": {"Ge–Se": 4}}, "neighbours_Å": "Ge 2.63, Ge 2.67, Se 2.71, Se 2.72, Ge 2.73, Se 2.74, Ge 2.76, Se 2.76, Se 2.79", "guest's_Bader_charge_e": 1.43, "cell's_moment_μB": 1.0, "atoms_within_3.6_Å_of_the_guest_xyz": "Ge -1.19 -1.39 -1.89; Ge 0.82 2.46 -0.61; Se -2.14 1.61 -0.44; Se -1.96 -1.32 1.34; Ge 2.67 -0.13 0.53; Se 0.27 1.77 2.08; Ge 0.32 -1.49 2.29; Se 0.96 0.74 -2.48; Se 0.75 -2.51 -0.97"}, "cell 2": {"from_its_crystal_eV": 0.67, "charge_correction_in_that_eV": 1.06, "film's_bonds_changed": {"broken": {"Ge–Se": 4, "Ge–Ge": 2}, "made": {"Ge–Se": 8, "Ge–Ge": 1}}, "neighbours_Å": "Se 2.63, Ge 2.66, Se 2.67, Ge 2.67, Ge 2.71, Se 2.73, Se 2.73, Ge 3.15", "guest's_Bader_charge_e": 1.36, "cell's_moment_μB": 1.0, "guest's_Hirshfeld_moment_μB": 0.66, "atoms_within_3.6_Å_of_the_guest_xyz": "Se -0.01 2.31 1.25; Ge 1.03 -0.15 2.45; Se -2.41 0.70 -0.89; Ge -1.72 -1.42 1.47; Ge 0.10 -2.50 -1.06; Se 0.28 -0.44 -2.68; Se 2.71 -0.33 -0.09; Ge 0.62 2.48 -1.84"}}}, "+5": {"mean_from_its_crystal_eV": {"r²SCAN": 1.59, "r²SCAN+rVV10": 1.54, "PBEsol": 1.14}, "mean_from_the_free_atom_eV": {"r²SCAN": -4.83, "r²SCAN+rVV10": -5.22, "PBEsol": -6.56, "HSE06": -4.56, "DD-PBE0": -5.05}, "r²SCAN_lowest_sites": {"cell 1": {"from_its_crystal_eV": 1.66, "charge_correction_in_that_eV": 1.47, "film's_bonds_changed": {"broken": {"Ge–Ge": 1, "Ge–Se": 3}, "made": {"Ge–Se": 4}}, "neighbours_Å": "Se 2.50, Se 2.54, Se 2.62, Ge 2.67, Ge 2.69, Ge 2.73, Se 2.87", "guest's_Bader_charge_e": 1.48, "cell's_moment_μB": 0, "atoms_within_3.6_Å_of_the_guest_xyz": "Se -1.91 -1.61 -0.02; Se 1.06 -0.65 -2.22; Se -0.35 2.38 1.03; Ge 0.91 -2.21 1.18; Ge 0.38 0.56 2.60; Ge -2.37 0.46 -1.26; Se 2.69 0.82 0.56; Ge 3.03 0.60 -1.82"}, "cell 2": {"from_its_crystal_eV": 1.53, "charge_correction_in_that_eV": 1.67, "film's_bonds_changed": {"broken": {"Ge–Se": 4, "Ge–Ge": 2}, "made": {"Ge–Se": 8, "Ge–Ge": 1}}, "neighbours_Å": "Se 2.54, Ge 2.65, Se 2.66, Ge 2.70, Se 2.70, Ge 2.76, Se 2.78, Ge 3.16", "guest's_Bader_charge_e": 1.41, "cell's_moment_μB": 0, "atoms_within_3.6_Å_of_the_guest_xyz": "Se -0.09 2.25 1.17; Ge 1.06 -0.25 2.42; Se -2.40 0.60 -0.97; Ge -1.74 -1.46 1.46; Se 2.67 -0.38 -0.14; Ge 0.05 -2.51 -1.14; Se 0.29 -0.48 -2.73; Ge 0.59 2.46 -1.89"}}}}, "doubts": ["Some of these results are doubtful; see the notes after them."], "notes_on_the_results": {"doubts": ["No lower charge than the stablest was tried.", "At charge +2 in cell 1, in r²SCAN, r²SCAN+rVV10, PBEsol and HSE06, a hole lies in the film, or in a new bond between its anions.", "At charge +2 in cell 1, in DD-PBE0, much of the spin lies in the film, away from the guest.", "At charge +2 in cell 1, the program questions the state or energy in HSE06 and DD-PBE0 (gap_may_close).", "At charge +2 in cell 1, the program questions the state or energy in r²SCAN, r²SCAN+rVV10 and PBEsol (unconfirmed_state).", "At charge +4 in cell 1, in PBEsol, a hole lies in the film, or in a new bond between its anions.", "At charge +4 in cell 1, in r²SCAN, r²SCAN+rVV10, HSE06 and DD-PBE0, much of the spin lies in the film, away from the guest."]}, "run_times": ["the guest's starting places, by geometry alone, 2 runs: 12 to 17 s each on 4 vCPUs (AMD EPYC 9755).", "relaxations with a learned potential, and not DFT, 24 runs (105 atoms): 3 to 20 s each on one shared H100.", "relaxations at each charge, in r²SCAN at the searches' cutoff, in our DFT code, 2 runs (105 atoms): 346 to 356 s each on one H100.", "relaxations at each charge, in r²SCAN at the searches' cutoff, in our DFT code, 2 runs (105 atoms): 5,118 to 8,781 s each on 4 vCPUs (AMD EPYC 9755).", "single points in r²SCAN, then r²SCAN+rVV10, then PBEsol, with the search for lower states, in our DFT code, 14 runs (104 to 105 atoms): 242 to 2,430 s each on 8 vCPUs (AMD EPYC, AMD EPYC 9755).", "single points in HSE06, then DD-PBE0, with the search for lower states, in our DFT code, 2 runs (104 atoms): 42 to 49 s each on one H200.", "relaxations of the film with the guest taken out, in r²SCAN at the searches' cutoff, in our DFT code, 2 runs (104 atoms): 2,444 to 3,013 s each on 4 vCPUs (AMD EPYC 9755).", "single points in r²SCAN, with the search for lower states, in our DFT code, 2 runs (104 atoms): 984 to 1,292 s each on 8 vCPUs (AMD EPYC 9755).", "single points in HSE06, then DD-PBE0, with the search for lower states, in our DFT code, 12 runs (105 atoms): 37 to 85 s each on one H100.", "the free atom in r²SCAN, in our DFT code (1 atoms): 62 s on 8 vCPUs (AMD EPYC).", "the free atom in r²SCAN+rVV10, in our DFT code (1 atoms): 88 s on 8 vCPUs (AMD EPYC).", "the free atom in PBEsol, in our DFT code (1 atoms): 135 s on 8 vCPUs (AMD EPYC).", "the free atom in HSE06, in our DFT code (1 atoms): 79 s on 8 vCPUs (AMD EPYC).", "the free atom in DD-PBE0, in our DFT code (1 atoms): 146 s on 8 vCPUs (AMD EPYC 9755).", "the guest's own crystal, relaxed in r²SCAN, in our DFT code (1 atoms): 11 s on 8 vCPUs (AMD EPYC).", "the guest's own crystal, relaxed in r²SCAN+rVV10, in our DFT code (1 atoms): 13 s on 8 vCPUs (AMD EPYC).", "the guest's own crystal, relaxed in PBEsol, in our DFT code (1 atoms): 10 s on 8 vCPUs (AMD EPYC)."]}